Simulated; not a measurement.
{"formula": "Co2SiO4", "space_group": "Pnma", "property": "lattice thermal conductivity", "of": {"temperature_K": 600}, "method": {"name": "the phonons' Boltzmann equation with three-phonon, four-phonon and isotope scattering but none by spins, and wave-like tunnelling between branches, on forces from r²SCAN+U", "program": "The DFT code, phono3py 4.13 and FourPhonon 1.3, with our own scripts for the force constants", "known_error": "In our test of r²SCAN near 300 K on 7 crystals with such strongly damped phonons, it was typically a factor of 1.4 from the measured value, and mostly too low. None of those was a metal or a magnet, or held hydrogen."}, "notes": ["Those differ slightly, which adds to the error of any difference between the runs, and can by itself fail a check.", "The conductivity is a mean over directions, for the perfect lattice as it is at 0 K, whether or not that survives to this temperature.", "The force constants were fitted to the forces in 50 randomly displaced supercells, with Born charges found by perturbation theory with PBEsol+U, on the crystal as relaxed in that, with a U of 3.32 eV on Co.", "The forces are those of the antiferromagnetic state that was calculated, at 0 K. Heat that the spins carry is left out, and so is their scattering of phonons. That scattering would lower the lattice's part, above all where the spins are disordered. In our test at 300 K, MnF₂, MnO and MnTe, and NiO and Fe₂O₃ with a U, came out at 0.7 to 1.4 times their measured conductivities, but Cr₂O₃ at 3.4 times.", "The strongest bonds set the cubic forces' share, which says little of a loosely held atom.", "The carriers' medians are weighted by the heat that each mode carries, and that of the free path needn't be the product of the other two. These medians follow whichever modes still carry the heat, so more scattering can raise them.", "Branches are counted from the lowest at each wavevector.", "The phonons' mesh has 189 wavevectors, and a listed mode's share of the heat is that of all its equivalent wavevectors together. The modes nearest Γ also stand for the longer waves that the mesh misses, so their shares, and those of the lowest frequencies, depend on the mesh.", "Tunnelling between branches is in the conductivity, and is left out of the shares of the heat and of the medians.", "The grains' walls are taken to scatter every phonon. The values by axis within one grain have the bulk crystal's tunnelling.", "An element's sites are numbered in the order in which the structure lists them.", "The heat capacity and the diffusivity too are the vibrations' alone.", "Wavevectors q are in the reciprocal axes of the conventional cell.", "The remaining notes are on the crystal's structure and ground state.", "In our tests on oxides, the gap in r²SCAN with a U missed measured ones by 0.5 eV on average, and was about as often too wide as too narrow.", "r²SCAN+U can choose the wrong magnetic order, or give one to a crystal that really has none."], "caution": "Some of these results are doubtful; see the notes after them.", "values": {"conductivity_W_per_m_K": 3.1, "conductivity_by_axis_W_per_m_K": {"a": 2.0, "b": 3.5, "c": 3.9}, "isotopically_pure_conductivity_W_per_m_K": 3.2, "conductivity_in_100_nm_grains_W_per_m_K": 2.7, "conductivity_by_axis_within_one_100_nm_grain_W_per_m_K": {"a": 1.8, "b": 3.0, "c": 3.2}, "frequency_below_which_heat_is_carried_in_100_nm_grains_cm-1": {"50%": 87, "90%": 269}, "percent_of_heat_by_the_lowest_three_branches_in_100_nm_grains": 59, "lattice_thermal_diffusivity_mm2_per_s": 0.89, "isochoric_heat_capacity_MJ_per_m3_K": 3.52, "heat_carriers": {"median_free_path_nm": 11, "median_speed_km_per_s": 3.5, "median_lifetime_ps": 3.2, "percent_of_heat_capacity_that_carries_half_the_heat": 0.74}, "frequency_below_which_heat_is_carried_cm-1": {"50%": 77, "90%": 221}, "percent_of_heat_by_frequency_cm-1": {"0 to 50": 21, "50 to 100": 46, "100 to 150": 16, "150 to 200": 6, "200 to 250": 2, "250 to 300": 2, "300 to 350": 1, "350 to 400": 0, "400 to 450": 1, "over 450": 5}, "percent_of_heat_by_branch": {"1": 18, "2": 29, "3": 18, "4": 7, "5": 5, "6": 2, "7 to 84": 22}, "modes_that_carry_the_most_heat": [{"branch": 3, "at": "q = (0, 0, 1/9)", "equivalent_wavevectors": 2, "frequency_cm-1": 61, "speed_km_per_s": 7.7, "lifetime_ps": 12, "percent_of_heat": 6.5}, {"branch": 2, "at": "q = (0, 1/7, 1/9)", "equivalent_wavevectors": 4, "frequency_cm-1": 45, "speed_km_per_s": 4.0, "lifetime_ps": 20, "percent_of_heat": 5.4}, {"branch": 3, "at": "q = (0, 1/7, 0)", "equivalent_wavevectors": 2, "frequency_cm-1": 55, "speed_km_per_s": 6.8, "lifetime_ps": 10.0, "percent_of_heat": 4.4}, {"branch": 2, "at": "q = (1/3, 0, 1/9)", "equivalent_wavevectors": 4, "frequency_cm-1": 49, "speed_km_per_s": 3.6, "lifetime_ps": 14, "percent_of_heat": 3.9}, {"branch": 3, "at": "q = (0, 1/7, 1/9)", "equivalent_wavevectors": 4, "frequency_cm-1": 78, "speed_km_per_s": 6.9, "lifetime_ps": 3.5, "percent_of_heat": 2.8}, {"branch": 2, "at": "q = (1/3, 1/7, 1/9)", "equivalent_wavevectors": 8, "frequency_cm-1": 58, "speed_km_per_s": 3.7, "lifetime_ps": 5.1, "percent_of_heat": 2.5}, {"branch": 1, "at": "q = (1/3, 1/7, 1/9)", "equivalent_wavevectors": 8, "frequency_cm-1": 54, "speed_km_per_s": 3.4, "lifetime_ps": 5.5, "percent_of_heat": 2.3}, {"branch": 4, "at": "q = (1/3, 0, 0)", "equivalent_wavevectors": 2, "frequency_cm-1": 68, "speed_km_per_s": 5.3, "lifetime_ps": 5.2, "percent_of_heat": 2.1}], "heat_capacity_weighted_anharmonic_linewidth_percent_of_frequency": 4.5, "cubic_forces_at_classical_thermal_displacements_percent_of_harmonic": 20, "four_phonon_percent_of_heat_carrying_phonons_scattering": 13, "tunnelling_percent_of_conductivity": 21}, "structure": {"cell": {"a": 10.265, "b": 6.027, "c": 4.799}, "sites": [["Co", "4a", 0, 0, 0], ["Co", "4c", 0.2207, 0.25, 0.4899], ["Si", "4c", 0.4039, 0.25, 0.9274], ["O", "4c", 0.0507, 0.25, 0.716], ["O", "4c", 0.408, 0.25, 0.2652], ["O", "8d", 0.165, 0.5343, 0.2806]], "relaxed_in": "r²SCAN+U (U = 2.3 eV on Co)", "starting_structure": "a measured one from the Crystallography Open Database"}, "ground_state": {"method": "r²SCAN+U", "program": "dft", "energy_above_hull_meV_per_atom": 0, "magnetic_order": "antiferromagnetic"}, "notes_on_the_results": {"notes": ["The conductivity would be 12% higher without four-phonon scattering, and unchanged in the relaxation-time approximation.", "Our own correction for the longest sound waves, which phono3py's mesh samples poorly, gives 12% of the conductivity.", "Tunnelling isn't calculated again for the mean values without four-phonon scattering, with one isotope of each element and in grains, but is held at 0.67 W/(m K).", "By the fitted force constants, the lowest optical mode at Γ is 67 cm⁻¹, moving the atoms mostly along b, with 61% of its kinetic energy on Co (43% on Co1 and 19% on Co2), 26% on O (14% on O3) and 12% on Si; and the lowest mode of the waves that double the cell, at q = (1/2, 0, 0), is 49 cm⁻¹, moving the atoms mostly along b, with 56% of its kinetic energy on Co (32% on Co1 and 24% on Co2), 30% on O (16% on O3) and 14% on Si.", "At 600 K its phonons are strongly damped. Heat then also shifts their frequencies, which is left out, and can change the value by a third or more.", "A separate calculation of its harmonic spectrum, by frozen waves, found no imaginary mode at its own wavevectors."]}, "run_times": {"this_property": ["Drawing of randomly displaced supercells: 2 s on 4 vCPUs (AMD EPYC).", "r²SCAN+U single point, 34 runs (spin-polarised): from 1.9 min to 14 min (both of those: 84 atoms, 2×2×2 k-mesh) on 16 vCPUs, summing to 3.2 h.", "r²SCAN+U single point, with its SCF unconverged, 18 runs (spin-polarised): from 9.7 min (140 atoms, 2 k-points) to 38 min (140 atoms, 6 k-points) on 16 vCPUs (AMD EPYC), summing to 5.7 h.", "r²SCAN+U single point, 18 runs (spin-polarised): from 22 min (84 atoms, 2×2×2 k-mesh) to 2.1 h (112 atoms, 2×2×2 k-mesh) on 32 vCPUs, summing to 17 h.", "r²SCAN+U single point, 2 runs (112 atoms, spin-polarised): 24 min (2 k-points) and 28 min (3 k-points) on 16 vCPUs (AMD EPYC).", "PBEsol+U single point, 2 runs (28 atoms, 36 k-points, spin-polarised): 39 to 50 s each on 4 vCPUs (AMD EPYC).", "PBEsol+U single point (28 atoms, 140 k-points, spin-polarised): 23 s on 16 vCPUs (AMD EPYC).", "PBEsol+U search for the lowest filling of the orbitals (28 atoms, 8 k-points, spin-polarised, light settings): 3.6 min on 4 vCPUs (AMD EPYC).", "PBEsol+U relaxation (28 atoms, 36 k-points, spin-polarised, 5 steps): 17 s on 16 vCPUs (AMD EPYC).", "PBEsol+U single point with band energies, 2 runs (28 atoms, 140 k-points, spin-polarised): 25 s (bands at 31 k-points) and 42 s (bands at 95 k-points) on 16 vCPUs (AMD EPYC).", "PBEsol+U DFPT permittivity and Born charges with their ground state (28 atoms, 48 k-points, 192-point k-mesh for the field's response in a reduced basis, spin-polarised): 6.4 min on 16 vCPUs (AMD EPYC).", "phono3py and FourPhonon, phonon Boltzmann transport with three-phonon scattering and randomly sampled four-phonon processes, after a fit of force constants to given forces (28 atoms, 189 three-phonon q-points): 5.6 min on 16 vCPUs (Intel Xeon).", "Together these used 702 vCPU-hours."]}}